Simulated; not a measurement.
{"formula": "CsGeBr3", "space_group": "Pm-3m", "property": "refractive index and optical absorption", "method": {"name": "r²SCAN+rVV10 by independent particles, moved to HSE06's gap, without excitons, local fields, phonons or spin–orbit coupling", "program": "dft", "known_error": "In our tests on 54 crystals with direct gaps over 1.2 eV, it missed the refractive index measured below the gap by 3% on average, while Abbe numbers were about a quarter too high, and absorption near the edge was often only half the measured."}, "notes": ["The onsets share the error of HSE06's gap. In our tests on 31 oxides and halides of Zn, Cd, Ga, In, Ge, Sn or Sb, HSE06's gap was nearly always narrower than the measured one, by 0.55 eV on average.", "If this is a halide perovskite, its gap with the coupling is far too narrow: in our tests by 0.5 eV with germanium, and in static cubic cells by 1.1 to 2.1 with tin and 1.5 with lead.", "The remaining notes are on the crystal's structure and ground state.", "A real form can lie above another if it is made at high pressure or temperature. DFT can also misrank two forms, as r²SCAN puts rutile above anatase, and hcp Co above bcc."], "caution": "Some of these results are doubtful; see the notes after them.", "structure": {"cell": {"a": 5.493}, "sites": [["Cs", "1a", 0, 0, 0], ["Ge", "1b", 0.5, 0.5, 0.5], ["Br", "3c", 0, 0.5, 0.5]], "relaxed_in": "r²SCAN+rVV10", "starting_structure": "a calculated one from the Materials Project"}, "values": {"refractive_index_at_long_wavelengths": 2.66, "electronic_permittivity": 7.06, "refractive_index_at_589_nm": 2.98, "abbe_number": null, "onset_of_direct_absorption_at_1_per_μm_eV": 0.9, "onset_above_band_gap_eV": 0.04, "onset_of_direct_absorption_at_10_per_μm_eV": 1.91, "direct_absorption_at_589_nm_per_μm": 13, "efficiency_of_an_ideal_solar_cell_0.5_μm_thick_by_direct_absorption_percent": 26.9}, "ground_state": {"method": "r²SCAN+rVV10", "program": "dft", "energy_above_hull_meV_per_atom": 8, "magnetic_order": "none"}, "notes_on_the_results": {"notes": ["Every transition is moved up by 0.31 eV, which makes the least direct gap 0.86 eV, as in HSE06. That is also its band gap.", "The transition across r²SCAN+rVV10's least direct gap, at R, is allowed: its Kane energy 2|p|²/m is 11.25 eV, as a mean over polarisations. That is summed over the 3 transitions within about 0.03 eV of the lowest.", "Up to 8 eV, the mean ε₂, smoothed, has peaks of 6.5 at 2.5 eV and 4.3 at 4.7 eV.", "Light of 589 nm lies above the direct gap, so the index there is the real part of a complex one, which we haven't tested and which can change fast with the wavelength. The index doesn't rise from 656 nm to 486, where it is 2.93 and 2.76, so it has no Abbe number.", "Sunlight (AM1.5G) offers 52.1 mA/cm² above the band gap of 0.86 eV, of which a film 500 nm thick on a mirror, with no reflection at its front, absorbs 50.5. With only the radiative loss of a perfect absorber with that gap, a film's efficiency would be 26.9%.", "Spin–orbit coupling, which is left out, narrows the least direct gap by 0.17 eV, and may move the onsets by as much.", "The remaining notes are on the crystal's structure and ground state.", "The crystal lies 8 meV per atom above another structure of this formula, one from the Materials Project in space group R3m.", "At its size, the gap in r²SCAN+rVV10 is typically 20 to 40% too narrow, by our tests, and can be under half the real one."]}, "run_times": {"this_property": ["HSE06 single point with band energies (5 atoms, 5×5×5 k-mesh, bands at 1 k-point): 13 s on 16 vCPUs (AMD EPYC).", "r²SCAN+rVV10 single point with independent-particle optics, 2 runs (5 atoms, 256 k-points): 5 s (1 k-point for the optics, 9 empty bands) and 33 s (30 empty bands) on 4 vCPUs (AMD EPYC).", "Together these used 6.0 vCPU-minutes."]}}